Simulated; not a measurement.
{"formula": "InCrO3", "space_group": "Pnma", "property": "pair of antisites", "of": {"defect": "Cr and In on each other's sites", "charge": 0}, "method": {"name": "r²SCAN+U (U = 1 eV on Cr) supercell, relaxed in a fixed cell", "program": "dft", "known_error": "It wasn't checked against measurement; in our tests larger cells changed it by up to 0.52 eV, and may change it by more where the two atoms aren't neighbours or leave their sites."}, "notes": ["Only the neutral defect was calculated, though in a crystal with a gap a charged one may cost less.", "The remaining notes are on the crystal's structure and ground state.", "In our tests on oxides, the gap in r²SCAN with a U missed measured ones by 0.5 eV on average, and was about as often too wide as too narrow.", "r²SCAN+U can choose the wrong magnetic order, or give one to a crystal that really has none."], "caution": "Some of these results are doubtful; see the notes after them.", "values": {"energy_to_exchange_two_nearby_atoms_eV": null}, "structure": {"cell": {"a": 5.37, "b": 7.573, "c": 5.172}, "sites": [["In", "4c", 0.0612, 0.25, 0.4794], ["Cr", "4a", 0, 0, 0], ["O", "4c", 0.4415, 0.25, 0.6255], ["O", "8d", 0.1955, 0.5666, 0.6919]], "relaxed_in": "r²SCAN+U (U = 1 eV on Cr)", "starting_structure": "a calculated one from the Materials Project"}, "ground_state": {"method": "r²SCAN+U", "program": "dft", "energy_above_hull_meV_per_atom": 39, "magnetic_order": "antiferromagnetic"}, "notes_on_the_results": {"notes": ["Its energy isn't settled. One In lies 6.0 Å away, about as far as the supercell reaches, yet its bond to one O, which is 4.7 Å from the defect, goes from 2.42 to 2.72 Å. So the distortion may be that of the defect and its copies together, and a lone one's may differ. In a supercell of 80 atoms that repeats every 10.3 Å, the calculation gave 1.25 eV for the exchange of Cr–In (3.14 Å). A lone swap's energy in this crystal may be very different, so nothing here counts as a value. A learned potential (PET-OMat) gave DFT its first guess."]}, "run_times": {"this_property": ["The learned potential PET-OMat, relaxations of a supercell with an antisite pair (80 atoms, 3 defect positions): 66 s on 16 vCPUs (AMD EPYC).", "r²SCAN+U relaxation in a fixed cell, 7 runs (80 atoms, 8 k-points, spin-polarised): from 61 s (5 steps) to 98 s (6 steps) on 16 vCPUs (AMD EPYC), summing to 8.8 min.", "r²SCAN+U single point, 9 runs (spin-polarised): from 15 s (20 atoms, 108 k-points) to 2.2 min (80 atoms, 3×3×3 k-mesh) on 16 vCPUs (AMD EPYC), summing to 9.4 min.", "r²SCAN+U single point (20 atoms, 32 k-points, spin-polarised): 18 s on 4 vCPUs (AMD EPYC).", "Together these used 5.2 vCPU-hours.", "Its runs, timed or not, include those on the perfect crystal."]}}